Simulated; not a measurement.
{"material": "amorphous SiO₂/largely crystalline HfO₂ with an oxide layer of 75% Li and 25% Sc", "family": "dipole layers between amorphous silica and largely crystalline hafnia", "design": {"dopant": "Li", "codopant": "Sc", "share": 25}, "added_cations_1e14_per_cm2": {"Li": 5.44, "Sc": 1.81}, "method": "Learned potentials made this structure. NEP89 quenched the two films, and PET-MAD relaxed them, and then, with every mass set to 25 u, melted the middle of the stack at 5000 K, held it at 3200 K for 4.5 ps, cooled it to 1400 K in 9 ps and then to 100 K, and relaxed it. r²SCAN at 500 eV (PAW, Γ point, dipole correction) then relaxed it for up to 12 steps, towards 0.12 eV/Å. Atoms tagged 0 stayed where the potentials put them, and those tagged 2 moved as one body. The undoped stacks' and crystalline oxides' values were calculated beforehand in the DFT code, with the same PAW files. A threshold shift is the vacuum step of a blank, which is the same stack with a layer of HfO₂, less this stack's.", "check_against_measurements": "This method missed its check: for six elements, differences between mean shifts were 0.32 V off, where 0.25 was allowed and predicting no change gives 0.44. That supports a large change's direction, and not its size. The other quantities are unchecked. No measured shift was compared for Li. Measured with Sc alone, in other stacks: −0.05 V for a whole film of its oxide, with fixed charge taken out (Adachi et al., ECS Transactions 11(4), 157, 2007).", "limits": "There is no silicon channel, gate metal or fixed charge, and the layer was put at the interface by hand. The potentials have no explicit long-range electrostatics. PET-MAD's energies favour large dipoles more than r²SCAN's do, so it probably exaggerates differences between layers. The slab's free faces can set its gap. The melt's height is fixed by an assumed volume for each oxide, which the added thickness mostly repeats.", "note": "This is one small glass. Its step scatters from glass to glass by 0.6 to 1.2 V, depending on the layer, so only the mean of many is a prediction. A state's shares are as the DFT code divides it among the atoms, and another division would give other shares.", "zero_of_the_shifts": "The blank only adds HfO₂ to HfO₂, which should shift nothing, yet its vacuum step lies 0.26 ± 0.05 V from that of the stack with no layer, for an unknown cause. So the zero of these shifts is unsure by about that much, and those from the blank were mostly more negative than the measured ones.", "threshold_shift_of_all_cells_V": {"mean": -0.676, "standard_error": 0.066, "cells": 127, "mean_from_the_stack_with_no_layer": -0.414}, "r2SCAN": {"vacuum_step_hafnia_less_silica_eV": -1.5, "slab_gap_eV": 4.32, "highest_filled_state_shares": {"Si": 0.01, "O": 0.92, "Hf": 0.02, "Li": 0.03, "Sc": 0.02}, "lowest_empty_state_shares": {"Si": 0.0, "O": 0.4, "Hf": 0.6, "Li": 0.0, "Sc": 0.0}, "threshold_shift_V": -0.295, "largest_force_left_eV_per_angstrom": 0.101, "dopants": {"Li": {"effective_coordination_number": 3.29, "oxygen_bond_angstrom": 1.956, "share_of_its_oxygens_on_Si": 0.75, "share_of_its_oxygens_on_Hf": 0.44}, "Sc": {"effective_coordination_number": 4.56, "oxygen_bond_angstrom": 2.04, "share_of_its_oxygens_on_Si": 0.6, "share_of_its_oxygens_on_Hf": 0.7}}, "Si_O_Si_bridges": 42, "oxygens_on_one_Si": 12, "O_O_bonds": 0}, "structure_from_the_learned_potentials": {"cell_angstrom": [10.5, 10.5, 27.0], "elements": "Si O O Si O O Si O O O O O O O O O O O Si Si O Si O O O O Si Si O O Si O O Si Si O Si O Si Si O O O O Si Si O O O O O O O Si Si O O O Si Si Si O O Si O O O Si O O O Si O O O O Hf O O O O Hf O O O O Hf O O O O O O Hf O Hf O O Hf O O O O Hf Hf Hf Hf Hf O Hf Hf Hf Hf O Hf Hf Hf O Hf O O O O Hf O Hf O O O O O O O O O O Hf O O Hf O Hf O O Li O Li O O Li Li O Li O Li Sc Sc O", "tags": "00100110100011011001000010011011101100100111100001101101110010010111010111121121111211222212122221221222112121112122112211122111221212221122211211111111111111", "positions_angstrom": [[9.808, 4.388, 5.871], [6.827, 3.411, 7.664], [10.06, 6.643, 11.996], [0.954, 9.727, 6.318], [6.502, 7.398, 5.322], [6.078, 4.716, 10.073], [2.976, 4.491, 9.05], [2.878, 5.903, 8.227], [8.452, 7.283, 9.705], [0.759, 0.532, 5.332], [5.803, 4.938, 5.874], [9.678, 7.114, 7.326], [5.37, 3.083, 12.738], [5.168, 6.057, 12.275], [9.866, 4.404, 7.485], [3.056, 8.439, 8.927], [10.361, 2.64, 12.611], [4.779, 7.23, 7.159], [6.358, 0.833, 6.306], [10.38, 10.019, 10.368], [8.28, 4.0, 5.476], [10.03, 7.358, 5.763], [0.396, 3.266, 5.378], [7.738, 0.859, 7.205], [5.918, 2.222, 10.056], [0.888, 8.255, 5.637], [6.811, 3.658, 6.068], [9.922, 6.989, 10.411], [2.972, 2.07, 13.491], [4.859, 0.7, 7.022], [10.473, 4.277, 9.011], [3.395, 9.546, 11.278], [10.113, 10.354, 11.905], [3.263, 0.778, 7.456], [5.825, 3.471, 9.013], [3.447, 4.891, 10.576], [3.914, 7.117, 8.502], [10.159, 9.804, 7.34], [7.238, 6.661, 14.938], [6.037, 6.415, 6.517], [4.265, 3.652, 8.483], [8.518, 4.607, 12.274], [2.139, 10.073, 13.83], [1.536, 3.754, 8.978], [4.905, 5.647, 10.762], [0.844, 1.93, 6.183], [7.196, 6.24, 7.676], [6.655, 10.052, 5.325], [10.175, 5.834, 5.196], [3.286, 4.551, 14.197], [0.104, 5.779, 9.618], [2.39, 1.992, 6.746], [0.119, 8.407, 10.222], [4.11, 3.092, 13.906], [7.415, 8.677, 5.719], [1.322, 10.486, 9.845], [9.585, 3.424, 10.104], [3.498, 0.601, 9.047], [9.21, 0.554, 7.852], [8.287, 7.394, 8.094], [9.137, 3.153, 11.697], [6.299, 2.237, 5.461], [8.869, 8.301, 5.075], [2.814, 9.812, 9.814], [10.222, 1.77, 7.383], [8.274, 6.912, 13.721], [8.211, 8.407, 16.232], [6.168, 1.961, 11.687], [7.6, 8.695, 7.362], [9.189, 0.222, 9.452], [2.43, 9.941, 6.986], [9.302, 5.762, 13.145], [6.202, 0.144, 18.261], [9.905, 8.134, 18.12], [6.376, 5.283, 14.544], [6.286, 9.038, 21.914], [6.272, 4.228, 16.474], [3.029, 8.033, 17.461], [2.788, 9.041, 21.916], [8.078, 3.329, 16.254], [6.252, 5.388, 18.217], [9.843, 9.7, 16.412], [4.778, 2.996, 15.456], [4.533, 6.636, 19.911], [1.152, 5.648, 16.401], [6.248, 7.994, 17.879], [4.531, 2.638, 21.488], [9.785, 6.6, 21.873], [1.035, 9.36, 20.102], [2.785, 3.786, 21.925], [9.898, 2.843, 17.871], [6.282, 1.345, 21.858], [4.532, 10.325, 16.197], [2.785, 10.475, 20.382], [1.027, 1.39, 19.903], [6.287, 10.476, 20.386], [4.531, 1.385, 19.902], [1.17, 0.401, 16.232], [9.786, 10.48, 20.388], [9.786, 9.043, 21.92], [7.97, 5.905, 16.228], [4.536, 9.358, 20.097], [8.035, 1.389, 19.906], [4.537, 7.892, 21.492], [1.139, 1.683, 17.716], [8.083, 1.792, 17.761], [1.032, 2.638, 21.493], [2.737, 4.37, 16.41], [6.28, 3.787, 21.915], [1.169, 7.103, 17.755], [8.232, 7.08, 17.896], [9.904, 4.372, 16.419], [8.038, 7.892, 21.493], [6.048, 7.771, 15.06], [6.283, 5.226, 20.391], [2.784, 5.227, 20.398], [4.559, 6.806, 17.895], [1.053, 3.184, 15.974], [1.036, 7.894, 21.497], [9.783, 1.347, 21.863], [2.836, 5.514, 18.272], [2.776, 0.33, 18.319], [4.479, 5.595, 16.279], [9.785, 5.23, 20.399], [8.038, 6.638, 19.91], [2.62, 9.344, 15.618], [9.733, 10.33, 14.516], [3.284, 7.831, 14.445], [8.036, 4.112, 20.105], [8.039, 9.361, 20.1], [9.7, 5.54, 18.154], [2.785, 6.599, 21.869], [7.864, 0.425, 16.334], [2.781, 1.345, 21.853], [1.034, 4.113, 20.11], [6.288, 6.596, 21.863], [6.43, 9.492, 16.523], [9.789, 0.354, 18.16], [4.53, 4.109, 20.1], [8.033, 2.64, 21.492], [9.782, 3.789, 21.925], [4.478, 1.3, 17.742], [2.986, 2.78, 17.638], [1.031, 6.641, 19.915], [1.112, 3.746, 13.722], [10.074, 5.026, 14.337], [2.643, 8.64, 12.776], [0.88, 8.354, 16.104], [7.787, 2.242, 11.835], [6.561, 4.66, 12.753], [3.654, 0.475, 12.7], [6.122, 2.65, 17.765], [5.244, 9.538, 11.221], [5.706, 0.519, 12.127], [8.79, 9.74, 13.087], [4.471, 6.335, 14.203], [0.583, 0.772, 13.479], [4.893, 6.954, 9.793]]}, "structure_after_r2SCAN": {"cell_angstrom": [10.5, 10.5, 27.0], "elements": "Si O O Si O O Si O O O O O O O O O O O Si Si O Si O O O O Si Si O O Si O O Si Si O Si O Si Si O O O O Si Si O O O O O O O Si Si O O O Si Si Si O O Si O O O Si O O O Si O O O O Hf O O O O Hf O O O O Hf O O O O O O Hf O Hf O O Hf O O O O Hf Hf Hf Hf Hf O Hf Hf Hf Hf O Hf Hf Hf O Hf O O O O Hf O Hf O O O O O O O O O O Hf O O Hf O Hf O O Li O Li O O Li Li O Li O Li Sc Sc O", "tags": "00100110100011011001000010011011101100100111100001101101110010010111010111121121111211222212122221221222112121112122112211122111221212221122211211111111111111", "positions_angstrom": [[9.808, 4.388, 5.871], [6.827, 3.411, 7.664], [10.245, 6.804, 11.863], [0.954, 9.727, 6.318], [6.502, 7.398, 5.322], [6.111, 4.685, 10.045], [2.988, 4.493, 9.044], [2.878, 5.903, 8.227], [8.487, 7.274, 9.701], [0.759, 0.532, 5.332], [5.803, 4.938, 5.874], [9.678, 7.114, 7.326], [5.439, 3.177, 12.57], [5.295, 6.13, 12.152], [9.866, 4.404, 7.485], [3.073, 8.447, 8.904], [10.396, 2.555, 12.496], [4.779, 7.23, 7.159], [6.358, 0.833, 6.306], [10.439, 9.939, 10.234], [8.28, 4.0, 5.476], [10.03, 7.358, 5.763], [0.396, 3.266, 5.378], [7.738, 0.859, 7.205], [5.95, 2.179, 9.982], [0.888, 8.255, 5.637], [6.811, 3.658, 6.068], [10.022, 7.004, 10.258], [3.029, 2.206, 13.318], [4.859, 0.7, 7.022], [10.511, 4.215, 8.966], [3.499, 9.556, 11.217], [10.165, 10.059, 11.787], [3.263, 0.778, 7.456], [5.828, 3.451, 8.987], [3.479, 4.908, 10.562], [3.914, 7.117, 8.502], [10.159, 9.804, 7.34], [7.356, 6.709, 14.642], [6.037, 6.415, 6.517], [4.265, 3.652, 8.483], [8.701, 4.674, 12.036], [2.207, 10.15, 13.605], [1.576, 3.716, 8.946], [4.951, 5.648, 10.692], [0.844, 1.93, 6.183], [7.196, 6.24, 7.676], [6.655, 10.052, 5.325], [10.175, 5.834, 5.196], [3.422, 4.652, 13.998], [0.136, 5.7, 9.597], [2.39, 1.992, 6.746], [0.222, 8.372, 9.858], [4.207, 3.18, 13.722], [7.415, 8.677, 5.719], [1.378, 10.51, 9.832], [9.635, 3.305, 9.995], [3.53, 0.627, 9.036], [9.21, 0.554, 7.852], [8.287, 7.394, 8.094], [9.201, 3.128, 11.584], [6.299, 2.237, 5.461], [8.869, 8.301, 5.075], [2.87, 9.826, 9.784], [10.222, 1.77, 7.383], [8.412, 6.991, 13.444], [8.317, 8.511, 15.982], [6.21, 1.986, 11.613], [7.6, 8.695, 7.362], [9.211, 0.213, 9.439], [2.43, 9.941, 6.986], [9.468, 5.822, 12.914], [6.349, 0.282, 17.922], [10.024, 8.24, 17.83], [6.523, 5.326, 14.274], [6.438, 9.182, 21.586], [6.422, 4.33, 16.215], [3.171, 8.166, 17.202], [2.94, 9.185, 21.588], [8.22, 3.437, 15.964], [6.454, 5.551, 17.907], [9.97, 9.753, 16.206], [4.879, 3.05, 15.268], [4.684, 6.78, 19.583], [1.294, 5.768, 16.096], [6.358, 8.148, 17.562], [4.683, 2.782, 21.16], [9.936, 6.744, 21.544], [1.186, 9.504, 19.774], [2.936, 3.93, 21.597], [10.038, 2.967, 17.581], [6.434, 1.489, 21.53], [4.68, 10.468, 15.863], [2.937, 10.619, 20.054], [1.179, 1.534, 19.574], [6.438, 10.62, 20.057], [4.682, 1.529, 19.574], [1.19, 0.551, 15.875], [9.938, 10.624, 20.06], [9.938, 9.187, 21.592], [8.131, 6.002, 15.919], [4.687, 9.502, 19.768], [8.187, 1.533, 19.578], [4.688, 8.036, 21.164], [1.266, 1.813, 17.389], [8.229, 1.911, 17.452], [1.184, 2.782, 21.164], [2.866, 4.488, 16.148], [6.431, 3.931, 21.587], [1.305, 7.205, 17.459], [8.331, 7.186, 17.581], [10.047, 4.485, 16.136], [8.189, 8.036, 21.165], [6.188, 7.827, 14.777], [6.435, 5.37, 20.063], [2.935, 5.371, 20.07], [4.702, 6.962, 17.582], [1.204, 3.293, 15.711], [1.187, 8.038, 21.169], [9.934, 1.491, 21.535], [2.976, 5.653, 17.964], [2.916, 0.442, 17.938], [4.646, 5.684, 16.022], [9.936, 5.374, 20.071], [8.19, 6.782, 19.582], [2.752, 9.501, 15.395], [9.769, 10.086, 14.276], [3.43, 7.96, 14.278], [8.187, 4.256, 19.777], [8.191, 9.505, 19.772], [9.852, 5.671, 17.847], [2.937, 6.743, 21.54], [8.036, 0.549, 16.032], [2.932, 1.489, 21.525], [1.186, 4.257, 19.782], [6.44, 6.74, 21.535], [6.578, 9.639, 16.187], [9.932, 0.488, 17.894], [4.682, 4.253, 19.772], [8.185, 2.784, 21.164], [9.934, 3.933, 21.596], [4.623, 1.453, 17.389], [3.113, 2.91, 17.38], [1.182, 6.785, 19.586], [1.398, 3.52, 13.487], [10.222, 5.094, 14.098], [2.694, 8.672, 12.641], [1.046, 8.473, 15.865], [7.811, 2.314, 11.766], [6.699, 4.689, 12.493], [3.672, 0.564, 12.551], [6.278, 2.784, 17.506], [5.344, 9.554, 11.262], [5.705, 0.587, 12.119], [9.279, 8.893, 12.99], [4.591, 6.446, 14.016], [0.511, 0.652, 13.299], [4.938, 6.945, 9.732]]}, "run_times": ["melt and quench of 2 cells with the learned potential PET-MAD, 64 runs (158 atoms): 2,094 to 6,253 s each on 4 vCPUs (AMD EPYC, Intel Xeon).", "r²SCAN relaxation, 127 runs (158 atoms): 86 to 1,004 s each on 16 vCPUs (AMD EPYC, Intel Xeon).", "HSE06 single point, 4 runs (158 atoms): 359 to 595 s each on 16 vCPUs (AMD EPYC, Intel Xeon)."]}